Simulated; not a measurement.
{"material": "amorphous Dy₀.₉Si₀.₁O₁.₅₅ on GaN", "family": "amorphous insulators on GaN and silicon carbide", "design": {"channel": "GaN", "host": "Dy", "guest": "Si", "share": 0.1, "nitrogen": 0}, "what": "one periodic stack of amorphous Dy₀.₉Si₀.₁O₁.₅₅ and GaN(0001), with two interfaces", "formula": "Dy36Ga120H18N120O71Si4", "method": "Quenched from the melt with the learned potential PET-MAD, and partly relaxed in r²SCAN (our DFT code) with the channel's inner planes held. The barriers use this stack's line-up, HSE06 edges for the channel, and dielectric-dependent PBE0 edges for the vibrating glass. The channel is two mirrored halves, whose backs are capped with hydrogen and face each other across a gap.", "check_against_measurements": {"summary": "Barriers for holes were compared with 18 photoemission values from three groups, mostly of simple oxides on GaN. A change of insulator within one group's values was 0.63 eV off, against 1.03 eV for predicting no change, but among the metal oxides alone it was hardly better than predicting no change. Barriers for electrons failed the same check (1.6 eV off, no better than no change), and oxynitrides, the interface's own dipole and the other properties are unchecked.", "properties": {"barrier for holes": {"bar": "missed, with an error in a change of 0.63 eV, where 0.5 was allowed and predicting no change gives 1.03", "least_change_taken_as_resolved": "0.65 eV"}}, "failed": {"barrier for electrons": "an error in a change of 1.63 eV, against a bar of 0.50 and 1.60 for predicting no change"}}, "known_limit": "Against 12 measured cases on GaN and SiC, ten of this method's conduction edges were within about 0.8 eV, as often high as low. MgO's was about 3 eV too low, and that of an oxide of Al and Ti 1.5 eV too high. So a change in the barrier for electrons between insulators was no better than predicting none. Where our DFT code holds a lanthanide's 4f shell in the core, it uses pslibrary's PAW files with an added f projector. That projector was set by agreement with VASP, so a repeat in VASP isn't wholly independent.", "caveats": ["The learned potential treated Dy as Y. DFT has Dy with its 4f shell in the core, so the edges leave out any 4f levels.", "By our own rule, a cell is partly crystallised if its cations' strongest Bragg peak is over half a perfect crystal's. Glassy ones have 0.15 to 0.4 of it, and some lie between.", "The hybrid's gaps of these glasses can miss those of real films by about 2 eV either way. Silica's is 9.9 eV against a measured 8.9 (Afanas'ev and Stesmans, 2000), and MgO's barriers on GaN are 2.3 eV for holes and 0.1 for electrons, against a measured 1.2 and 2.8 (Supardan and colleagues, 2019)."], "quench_ps": 13.8, "partly_crystallised": false, "strongest_bragg_peak_of_the_cations": 0.369, "barriers_ev": {"electrons": 0.836, "holes": 1.636}, "r2scan_gap_at_one_k_point_ev": 2.336, "largest_force_left_ev_angstrom": 0.046, "structure_from_learned_potential": {"lattice_angstrom": [[9.567, 5.524, 0.0], [-9.567, 5.524, 0.0], [0.0, 0.0, 45.606]], "sites_fractional": [["Ga", 0.9979, 0.505, 0.6148], ["Ga", 0.1691, 0.84, 0.6153], ["Ga", 0.0003, 0.0061, 0.615], ["Ga", 0.1621, 0.3388, 0.6166], ["Ga", 0.3329, 0.6711, 0.6144], ["Ga", 0.3335, 0.174, 0.6164], ["Ga", 0.497, 0.5052, 0.6162], ["Ga", 0.6737, 0.8359, 0.6149], ["Ga", 0.5055, 0.9999, 0.6147], ["Ga", 0.6643, 0.3467, 0.6153], ["Ga", 0.8399, 0.6732, 0.614], ["Ga", 0.8298, 0.1755, 0.6155], ["N", 0.1665, 0.6734, 0.6013], ["N", 0.3365, 0.006, 0.6025], ["N", 0.1663, 0.1726, 0.6022], ["N", 0.3299, 0.5021, 0.6014], ["N", 0.5044, 0.8333, 0.6004], ["N", 0.4954, 0.3388, 0.6011], ["N", 0.6688, 0.6662, 0.6011], ["N", 0.8354, 0.0086, 0.6016], ["N", 0.6636, 0.1752, 0.6015], ["N", 0.8347, 0.5062, 0.6], ["N", 0.0041, 0.8417, 0.6007], ["N", 0.9989, 0.3386, 0.6009], ["Ga", 0.1664, 0.6673, 0.5584], ["Ga", 0.334, 0.0011, 0.559], ["Ga", 0.167, 0.1678, 0.5589], ["Ga", 0.3329, 0.4997, 0.5587], ["Ga", 0.5007, 0.8331, 0.5581], ["Ga", 0.4995, 0.3341, 0.5586], ["Ga", 0.6664, 0.6658, 0.5584], ["Ga", 0.8337, 0.0014, 0.5585], ["Ga", 0.6664, 0.1682, 0.5587], ["Ga", 0.8335, 0.5005, 0.5579], ["Ga", 0.0008, 0.8345, 0.558], ["Ga", 0.0002, 0.3339, 0.5584], ["N", 0.0, 0.5, 0.5442], ["N", 0.1667, 0.8333, 0.5442], ["N", 0.0, 0.0, 0.5442], ["N", 0.1667, 0.3333, 0.5442], ["N", 0.3333, 0.6667, 0.5442], ["N", 0.3333, 0.1667, 0.5442], ["N", 0.5, 0.5, 0.5442], ["N", 0.6667, 0.8333, 0.5442], ["N", 0.5, 0.0, 0.5442], ["N", 0.6667, 0.3333, 0.5442], ["N", 0.8333, 0.6667, 0.5442], ["N", 0.8333, 0.1667, 0.5442], ["Ga", 0.0, 0.5, 0.5013], ["Ga", 0.1667, 0.8333, 0.5013], ["Ga", 0.0, 0.0, 0.5013], ["Ga", 0.1667, 0.3333, 0.5013], ["Ga", 0.3333, 0.6667, 0.5013], ["Ga", 0.3333, 0.1667, 0.5013], ["Ga", 0.5, 0.5, 0.5013], ["Ga", 0.6667, 0.8333, 0.5013], ["Ga", 0.5, 0.0, 0.5013], ["Ga", 0.6667, 0.3333, 0.5013], ["Ga", 0.8333, 0.6667, 0.5013], ["Ga", 0.8333, 0.1667, 0.5013], ["N", 0.1667, 0.6667, 0.4873], ["N", 0.3333, 1.0, 0.4873], ["N", 0.1667, 0.1667, 0.4873], ["N", 0.3333, 0.5, 0.4873], ["N", 0.5, 0.8333, 0.4873], ["N", 0.5, 0.3333, 0.4873], ["N", 0.6667, 0.6667, 0.4873], ["N", 0.8333, 1.0, 0.4873], ["N", 0.6667, 0.1667, 0.4873], ["N", 0.8333, 0.5, 0.4873], ["N", 0.0, 0.8333, 0.4873], ["N", 1.0, 0.3333, 0.4873], ["Ga", 0.1667, 0.6667, 0.4444], ["Ga", 0.3333, 1.0, 0.4444], ["Ga", 0.1667, 0.1667, 0.4444], ["Ga", 0.3333, 0.5, 0.4444], ["Ga", 0.5, 0.8333, 0.4444], ["Ga", 0.5, 0.3333, 0.4444], ["Ga", 0.6667, 0.6667, 0.4444], ["Ga", 0.8333, 1.0, 0.4444], ["Ga", 0.6667, 0.1667, 0.4444], ["Ga", 0.8333, 0.5, 0.4444], ["Ga", 0.0, 0.8333, 0.4444], ["Ga", 1.0, 0.3333, 0.4444], ["N", 0.0, 0.5, 0.4303], ["N", 0.1667, 0.8333, 0.4303], ["N", 0.0, 0.0, 0.4303], ["N", 0.1667, 0.3333, 0.4303], ["N", 0.3333, 0.6667, 0.4303], ["N", 0.3333, 0.1667, 0.4303], ["N", 0.5, 0.5, 0.4303], ["N", 0.6667, 0.8333, 0.4303], ["N", 0.5, 0.0, 0.4303], ["N", 0.6667, 0.3333, 0.4303], ["N", 0.8333, 0.6667, 0.4303], ["N", 0.8333, 0.1667, 0.4303], ["Ga", 0.0, 0.5, 0.3874], ["Ga", 0.1667, 0.8333, 0.3874], ["Ga", 0.0, 0.0, 0.3874], ["Ga", 0.1667, 0.3333, 0.3874], ["Ga", 0.3333, 0.6667, 0.3874], ["Ga", 0.3333, 0.1667, 0.3874], ["Ga", 0.5, 0.5, 0.3874], ["Ga", 0.6667, 0.8333, 0.3874], ["Ga", 0.5, 0.0, 0.3874], ["Ga", 0.6667, 0.3333, 0.3874], ["Ga", 0.8333, 0.6667, 0.3874], ["Ga", 0.8333, 0.1667, 0.3874], ["N", 0.1667, 0.6667, 0.3734], ["N", 0.3333, 1.0, 0.3734], ["N", 0.1667, 0.1667, 0.3734], ["N", 0.3333, 0.5, 0.3734], ["N", 0.5, 0.8333, 0.3734], ["N", 0.5, 0.3333, 0.3734], ["N", 0.6667, 0.6667, 0.3734], ["N", 0.8333, 1.0, 0.3734], ["N", 0.6667, 0.1667, 0.3734], ["N", 0.8333, 0.5, 0.3734], ["N", 0.0, 0.8333, 0.3734], ["N", 1.0, 0.3333, 0.3734], ["H", 0.3333, 1.0, 0.351], ["H", 0.1667, 0.1667, 0.351], ["H", 0.3333, 0.5, 0.351], ["H", 0.5, 0.8333, 0.351], ["H", 0.6667, 0.6667, 0.351], ["H", 0.6667, 0.1667, 0.351], ["H", 0.8333, 0.5, 0.351], ["H", 0.0, 0.8333, 0.351], ["H", 1.0, 0.3333, 0.351], ["Ga", 0.9957, 0.4948, 0.0017], ["Ga", 0.1664, 0.8312, 0.0014], ["Ga", 0.9984, 0.9965, 0.0002], ["Ga", 0.1668, 0.3285, 0.9996], ["Ga", 0.324, 0.6587, 0.9996], ["Ga", 0.3331, 0.1642, 0.998], ["Ga", 0.5054, 0.4994, 0.0012], ["Ga", 0.6665, 0.8261, 0.0011], ["Ga", 0.4997, 0.9954, 0.9967], ["Ga", 0.6691, 0.3298, 0.9971], ["Ga", 0.8374, 0.6646, 0.0017], ["Ga", 0.8275, 0.1578, 0.0003], ["N", 0.1627, 0.6627, 0.0152], ["N", 0.336, 0.9997, 0.013], ["N", 0.1676, 0.1633, 0.0137], ["N", 0.3349, 0.4967, 0.0133], ["N", 0.4978, 0.8273, 0.0123], ["N", 0.5, 0.3296, 0.0128], ["N", 0.6684, 0.6636, 0.0153], ["N", 0.83, 0.993, 0.0145], ["N", 0.6631, 0.161, 0.0135], ["N", 0.8293, 0.4947, 0.0147], ["N", 0.0004, 0.8322, 0.0151], ["N", 0.9985, 0.3265, 0.0138], ["Ga", 0.1662, 0.6663, 0.0574], ["Ga", 0.3347, 0.0007, 0.0561], ["Ga", 0.1674, 0.1662, 0.0565], ["Ga", 0.3337, 0.4998, 0.0566], ["Ga", 0.4997, 0.8333, 0.056], ["Ga", 0.5005, 0.3323, 0.0561], ["Ga", 0.667, 0.6664, 0.0576], ["Ga", 0.8332, 0.9992, 0.0571], ["Ga", 0.6657, 0.1659, 0.0561], ["Ga", 0.832, 0.4986, 0.057], ["Ga", 0.0, 0.8334, 0.0573], ["Ga", 0.9998, 0.3322, 0.0568], ["N", 0.0, 0.5, 0.071], ["N", 0.1667, 0.8333, 0.071], ["N", 0.0, 0.0, 0.071], ["N", 0.1667, 0.3333, 0.071], ["N", 0.3333, 0.6667, 0.071], ["N", 0.3333, 0.1667, 0.071], ["N", 0.5, 0.5, 0.071], ["N", 0.6667, 0.8333, 0.071], ["N", 0.5, 0.0, 0.071], ["N", 0.6667, 0.3333, 0.071], ["N", 0.8333, 0.6667, 0.071], ["N", 0.8333, 0.1667, 0.071], ["Ga", 0.0, 0.5, 0.1139], ["Ga", 0.1667, 0.8333, 0.1139], ["Ga", 0.0, 0.0, 0.1139], ["Ga", 0.1667, 0.3333, 0.1139], ["Ga", 0.3333, 0.6667, 0.1139], ["Ga", 0.3333, 0.1667, 0.1139], ["Ga", 0.5, 0.5, 0.1139], ["Ga", 0.6667, 0.8333, 0.1139], ["Ga", 0.5, 0.0, 0.1139], ["Ga", 0.6667, 0.3333, 0.1139], ["Ga", 0.8333, 0.6667, 0.1139], ["Ga", 0.8333, 0.1667, 0.1139], ["N", 0.1667, 0.6667, 0.1279], ["N", 0.3333, 1.0, 0.1279], ["N", 0.1667, 0.1667, 0.1279], ["N", 0.3333, 0.5, 0.1279], ["N", 0.5, 0.8333, 0.1279], ["N", 0.5, 0.3333, 0.1279], ["N", 0.6667, 0.6667, 0.1279], ["N", 0.8333, 1.0, 0.1279], ["N", 0.6667, 0.1667, 0.1279], ["N", 0.8333, 0.5, 0.1279], ["N", 0.0, 0.8333, 0.1279], ["N", 1.0, 0.3333, 0.1279], ["Ga", 0.1667, 0.6667, 0.1708], ["Ga", 0.3333, 1.0, 0.1708], ["Ga", 0.1667, 0.1667, 0.1708], ["Ga", 0.3333, 0.5, 0.1708], ["Ga", 0.5, 0.8333, 0.1708], ["Ga", 0.5, 0.3333, 0.1708], ["Ga", 0.6667, 0.6667, 0.1708], ["Ga", 0.8333, 1.0, 0.1708], ["Ga", 0.6667, 0.1667, 0.1708], ["Ga", 0.8333, 0.5, 0.1708], ["Ga", 0.0, 0.8333, 0.1708], ["Ga", 1.0, 0.3333, 0.1708], ["N", 0.0, 0.5, 0.1849], ["N", 0.1667, 0.8333, 0.1849], ["N", 0.0, 0.0, 0.1849], ["N", 0.1667, 0.3333, 0.1849], ["N", 0.3333, 0.6667, 0.1849], ["N", 0.3333, 0.1667, 0.1849], ["N", 0.5, 0.5, 0.1849], ["N", 0.6667, 0.8333, 0.1849], ["N", 0.5, 0.0, 0.1849], ["N", 0.6667, 0.3333, 0.1849], ["N", 0.8333, 0.6667, 0.1849], ["N", 0.8333, 0.1667, 0.1849], ["Ga", 0.0, 0.5, 0.2278], ["Ga", 0.1667, 0.8333, 0.2278], ["Ga", 0.0, 0.0, 0.2278], ["Ga", 0.1667, 0.3333, 0.2278], ["Ga", 0.3333, 0.6667, 0.2278], ["Ga", 0.3333, 0.1667, 0.2278], ["Ga", 0.5, 0.5, 0.2278], ["Ga", 0.6667, 0.8333, 0.2278], ["Ga", 0.5, 0.0, 0.2278], ["Ga", 0.6667, 0.3333, 0.2278], ["Ga", 0.8333, 0.6667, 0.2278], ["Ga", 0.8333, 0.1667, 0.2278], ["N", 0.1667, 0.6667, 0.2418], ["N", 0.3333, 1.0, 0.2418], ["N", 0.1667, 0.1667, 0.2418], ["N", 0.3333, 0.5, 0.2418], ["N", 0.5, 0.8333, 0.2418], ["N", 0.5, 0.3333, 0.2418], ["N", 0.6667, 0.6667, 0.2418], ["N", 0.8333, 1.0, 0.2418], ["N", 0.6667, 0.1667, 0.2418], ["N", 0.8333, 0.5, 0.2418], ["N", 0.0, 0.8333, 0.2418], ["N", 1.0, 0.3333, 0.2418], ["H", 0.3333, 1.0, 0.2642], ["H", 0.1667, 0.1667, 0.2642], ["H", 0.3333, 0.5, 0.2642], ["H", 0.5, 0.8333, 0.2642], ["H", 0.6667, 0.6667, 0.2642], ["H", 0.6667, 0.1667, 0.2642], ["H", 0.8333, 0.5, 0.2642], ["H", 0.0, 0.8333, 0.2642], ["H", 1.0, 0.3333, 0.2642], ["Dy", 0.1173, 0.6547, 0.9348], ["Dy", 0.3492, 0.2038, 0.8689], ["O", 0.6747, 0.4087, 0.6534], ["O", 0.0054, 0.8539, 0.705], ["Dy", 0.5604, 0.5517, 0.8745], ["O", 0.8831, 0.7166, 0.6551], ["O", 0.6159, 0.1211, 0.8656], ["O", 0.8891, 0.1984, 0.839], ["Dy", 0.4699, 0.7824, 0.9329], ["Dy", 0.1514, 0.547, 0.6834], ["Dy", 0.8423, 0.3054, 0.8721], ["O", 0.6253, 0.2167, 0.8109], ["Si", 0.6356, 0.0738, 0.7202], ["Dy", 0.2366, 0.8409, 0.8709], ["Dy", 0.4893, 0.549, 0.7478], ["O", 0.9845, 0.3873, 0.7811], ["O", 0.6209, 0.708, 0.7129], ["O", 0.027, 0.8805, 0.7704], ["Dy", 0.5202, 0.7809, 0.6776], ["O", 0.3151, 0.0343, 0.8987], ["O", 0.1285, 0.2123, 0.7196], ["O", 0.5433, 0.522, 0.9592], ["O", 0.3003, 0.7358, 0.9012], ["O", 0.4793, 0.3818, 0.8392], ["Dy", 0.5005, 0.2349, 0.7469], ["O", 0.9946, 0.9967, 0.9603], ["O", 0.6685, 0.7907, 0.958], ["O", 0.0425, 0.4629, 0.8997], ["O", 0.9867, 0.5117, 0.6546], ["O", 0.8314, 0.001, 0.7829], ["O", 0.0662, 0.7716, 0.9018], ["O", 0.8511, 0.9175, 0.8469], ["Dy", 0.3212, 0.8194, 0.7449], ["O", 0.3037, 0.5169, 0.7138], ["O", 0.1836, 0.1392, 0.8317], ["O", 0.7697, 0.0549, 0.7139], ["O", 0.9819, 0.3552, 0.7068], ["O", 0.2259, 0.3074, 0.8853], ["O", 0.8988, 0.1731, 0.8999], ["Dy", 0.6822, 0.8737, 0.7495], ["O", 0.4634, 0.7553, 0.7632], ["Dy", 0.847, 0.8099, 0.8038], ["Dy", 0.032, 0.5788, 0.8113], ["Dy", 0.196, 0.96, 0.8052], ["O", 0.376, 0.0408, 0.8378], ["O", 0.8734, 0.6011, 0.7865], ["O", 0.6319, 0.1049, 0.7551], ["Dy", 0.6877, 0.4556, 0.8145], ["O", 0.8616, 0.4556, 0.84], ["O", 0.3334, 0.1685, 0.9558], ["Si", 0.691, 0.6557, 0.9466], ["Dy", 0.2496, 0.5364, 0.8793], ["O", 0.2417, 0.7898, 0.7896], ["O", 0.009, 0.9975, 0.6574], ["Dy", 0.3926, 0.712, 0.8091], ["O", 0.5014, 0.9676, 0.6541], ["O", 0.2151, 0.6388, 0.8409], ["O", 0.7938, 0.523, 0.7114], ["Dy", 0.3862, 0.0373, 0.6781], ["Si", 0.5404, 0.0872, 0.8333], ["Dy", 0.0185, 0.131, 0.864], ["Dy", 0.1225, 0.3978, 0.7448], ["O", 0.5437, 0.949, 0.8208], ["O", 0.4978, 0.3408, 0.9017], ["O", 0.4764, 0.3766, 0.7177], ["O", 0.2933, 0.647, 0.96], ["O", 0.5318, 0.3994, 0.7774], ["O", 0.825, 0.1965, 0.6552], ["Dy", 0.3561, 0.3753, 0.9323], ["O", 0.6053, 0.1859, 0.7036], ["O", 0.7393, 0.6372, 0.8431], ["O", 0.8268, 0.1366, 0.9604], ["O", 0.3407, 0.1851, 0.6574], ["O", 0.6827, 0.7042, 0.7733], ["Dy", 0.66, 0.9172, 0.8583], ["O", 0.3223, 0.6721, 0.6547], ["O", 0.7208, 0.6723, 0.911], ["O", 0.1457, 0.3363, 0.6576], ["Dy", 0.5079, 0.1606, 0.9318], ["O", 0.4227, 0.5712, 0.9082], ["Dy", 0.6837, 0.591, 0.6806], ["O", 0.9812, 0.4814, 0.9618], ["Dy", 0.833, 0.9869, 0.9301], ["O", 0.6616, 0.3077, 0.9579], ["O", 0.1567, 0.8304, 0.9615], ["O", 0.1295, 0.6508, 0.7273], ["Dy", 0.9574, 0.1605, 0.6834], ["O", 0.1732, 0.3291, 0.9587], ["Dy", 0.3243, 0.3512, 0.6841], ["Dy", 0.1401, 0.9726, 0.9326], ["O", 0.3203, 0.0161, 0.7249], ["O", 0.8268, 0.6671, 0.9615], ["Dy", 0.991, 0.318, 0.9391], ["O", 0.3016, 0.4737, 0.7808], ["O", 0.1616, 0.8681, 0.6576], ["O", 0.9937, 0.9793, 0.8989], ["O", 0.4951, 0.6877, 0.8486], ["Dy", 0.9421, 0.6672, 0.7409], ["Dy", 0.9038, 0.7752, 0.8754], ["Dy", 0.8046, 0.3636, 0.6815], ["O", 0.6436, 0.8978, 0.9032], ["Dy", 0.8118, 0.1835, 0.7939], ["O", 0.5033, 0.9167, 0.713], ["Dy", 0.332, 0.3165, 0.8024], ["Dy", 0.1372, 0.0354, 0.7369], ["O", 0.4928, 0.9774, 0.9559], ["Si", 0.0142, 0.8581, 0.6691], ["O", 0.0593, 0.8076, 0.8381], ["O", 0.2947, 0.1419, 0.773], ["O", 0.484, 0.5205, 0.6568], ["O", 0.6952, 0.8219, 0.654]]}, "structure_after_r2scan": {"lattice_angstrom": [[9.567, 5.524, 0.0], [-9.567, 5.524, 0.0], [0.0, 0.0, 45.606]], "sites_fractional": [["Ga", 0.9981, 0.505, 0.6149], ["Ga", 0.1694, 0.8403, 0.6153], ["Ga", 0.0012, 0.0067, 0.6151], ["Ga", 0.1626, 0.3392, 0.6167], ["Ga", 0.3332, 0.6712, 0.6146], ["Ga", 0.3345, 0.1744, 0.6165], ["Ga", 0.4975, 0.5054, 0.6163], ["Ga", 0.674, 0.8357, 0.6152], ["Ga", 0.506, 0.0, 0.615], ["Ga", 0.6649, 0.3474, 0.6154], ["Ga", 0.8404, 0.6736, 0.6139], ["Ga", 0.8303, 0.1761, 0.6157], ["N", 0.1668, 0.6737, 0.6014], ["N", 0.3371, 0.0061, 0.6026], ["N", 0.1672, 0.1732, 0.6024], ["N", 0.3304, 0.5025, 0.6015], ["N", 0.5048, 0.8336, 0.6006], ["N", 0.496, 0.3392, 0.6011], ["N", 0.6695, 0.6665, 0.6012], ["N", 0.836, 0.0088, 0.6019], ["N", 0.664, 0.1756, 0.6017], ["N", 0.8353, 0.507, 0.6], ["N", 0.0048, 0.8425, 0.6007], ["N", 0.9995, 0.339, 0.601], ["Ga", 0.1665, 0.6675, 0.5584], ["Ga", 0.3341, 0.0012, 0.559], ["Ga", 0.1671, 0.1681, 0.5589], ["Ga", 0.3328, 0.4998, 0.5587], ["Ga", 0.5007, 0.8331, 0.5582], ["Ga", 0.4995, 0.3342, 0.5586], ["Ga", 0.6665, 0.6659, 0.5584], ["Ga", 0.8337, 0.0014, 0.5587], ["Ga", 0.6664, 0.1682, 0.5587], ["Ga", 0.8336, 0.5006, 0.5579], ["Ga", 0.0008, 0.8345, 0.558], ["Ga", 0.0003, 0.334, 0.5585], ["N", 0.0, 0.5, 0.5442], ["N", 0.1667, 0.8333, 0.5442], ["N", 0.0, 0.0, 0.5442], ["N", 0.1667, 0.3333, 0.5442], ["N", 0.3333, 0.6667, 0.5442], ["N", 0.3333, 0.1667, 0.5442], ["N", 0.5, 0.5, 0.5442], ["N", 0.6667, 0.8333, 0.5442], ["N", 0.5, 0.0, 0.5442], ["N", 0.6667, 0.3333, 0.5442], ["N", 0.8333, 0.6667, 0.5442], ["N", 0.8333, 0.1667, 0.5442], ["Ga", 0.0, 0.5, 0.5013], ["Ga", 0.1667, 0.8333, 0.5013], ["Ga", 0.0, 0.0, 0.5013], ["Ga", 0.1667, 0.3333, 0.5013], ["Ga", 0.3333, 0.6667, 0.5013], ["Ga", 0.3333, 0.1667, 0.5013], ["Ga", 0.5, 0.5, 0.5013], ["Ga", 0.6667, 0.8333, 0.5013], ["Ga", 0.5, 0.0, 0.5013], ["Ga", 0.6667, 0.3333, 0.5013], ["Ga", 0.8333, 0.6667, 0.5013], ["Ga", 0.8333, 0.1667, 0.5013], ["N", 0.1667, 0.6667, 0.4873], ["N", 0.3333, 1.0, 0.4873], ["N", 0.1667, 0.1667, 0.4873], ["N", 0.3333, 0.5, 0.4873], ["N", 0.5, 0.8333, 0.4873], ["N", 0.5, 0.3333, 0.4873], ["N", 0.6667, 0.6667, 0.4873], ["N", 0.8333, 1.0, 0.4873], ["N", 0.6667, 0.1667, 0.4873], ["N", 0.8333, 0.5, 0.4873], ["N", 0.0, 0.8333, 0.4873], ["N", 1.0, 0.3333, 0.4873], ["Ga", 0.1667, 0.6667, 0.4444], ["Ga", 0.3333, 1.0, 0.4444], ["Ga", 0.1667, 0.1667, 0.4444], ["Ga", 0.3333, 0.5, 0.4444], ["Ga", 0.5, 0.8333, 0.4444], ["Ga", 0.5, 0.3333, 0.4444], ["Ga", 0.6667, 0.6667, 0.4444], ["Ga", 0.8333, 1.0, 0.4444], ["Ga", 0.6667, 0.1667, 0.4444], ["Ga", 0.8333, 0.5, 0.4444], ["Ga", 0.0, 0.8333, 0.4444], ["Ga", 1.0, 0.3333, 0.4444], ["N", 0.0, 0.5, 0.4303], ["N", 0.1667, 0.8333, 0.4303], ["N", 0.0, 0.0, 0.4303], ["N", 0.1667, 0.3333, 0.4303], ["N", 0.3333, 0.6667, 0.4303], ["N", 0.3333, 0.1667, 0.4303], ["N", 0.5, 0.5, 0.4303], ["N", 0.6667, 0.8333, 0.4303], ["N", 0.5, 0.0, 0.4303], ["N", 0.6667, 0.3333, 0.4303], ["N", 0.8333, 0.6667, 0.4303], ["N", 0.8333, 0.1667, 0.4303], ["Ga", 0.0, 0.5, 0.3874], ["Ga", 0.1667, 0.8333, 0.3874], ["Ga", 0.0, 0.0, 0.3874], ["Ga", 0.1667, 0.3333, 0.3874], ["Ga", 0.3333, 0.6667, 0.3874], ["Ga", 0.3333, 0.1667, 0.3874], ["Ga", 0.5, 0.5, 0.3874], ["Ga", 0.6667, 0.8333, 0.3874], ["Ga", 0.5, 0.0, 0.3874], ["Ga", 0.6667, 0.3333, 0.3874], ["Ga", 0.8333, 0.6667, 0.3874], ["Ga", 0.8333, 0.1667, 0.3874], ["N", 0.1667, 0.6667, 0.3734], ["N", 0.3333, 1.0, 0.3734], ["N", 0.1667, 0.1667, 0.3734], ["N", 0.3333, 0.5, 0.3734], ["N", 0.5, 0.8333, 0.3734], ["N", 0.5, 0.3333, 0.3734], ["N", 0.6667, 0.6667, 0.3734], ["N", 0.8333, 1.0, 0.3734], ["N", 0.6667, 0.1667, 0.3734], ["N", 0.8333, 0.5, 0.3734], ["N", 0.0, 0.8333, 0.3734], ["N", 1.0, 0.3333, 0.3734], ["H", 0.3333, 1.0, 0.351], ["H", 0.1667, 0.1667, 0.351], ["H", 0.3333, 0.5, 0.351], ["H", 0.5, 0.8333, 0.351], ["H", 0.6667, 0.6667, 0.351], ["H", 0.6667, 0.1667, 0.351], ["H", 0.8333, 0.5, 0.351], ["H", 0.0, 0.8333, 0.351], ["H", 1.0, 0.3333, 0.351], ["Ga", 0.9956, 0.493, 0.0015], ["Ga", 0.1664, 0.83, 0.0014], ["Ga", 0.9988, 0.9952, 1.0], ["Ga", 0.1682, 0.3277, 0.9999], ["Ga", 0.3245, 0.6578, 0.9995], ["Ga", 0.3335, 0.1626, 0.9981], ["Ga", 0.5057, 0.4984, 0.0014], ["Ga", 0.6669, 0.8249, 0.001], ["Ga", 0.5003, 0.994, 0.9967], ["Ga", 0.6679, 0.3283, 0.9976], ["Ga", 0.8375, 0.6631, 0.0018], ["Ga", 0.8288, 0.1573, 0.0], ["N", 0.1628, 0.6613, 0.0151], ["N", 0.3367, 0.9984, 0.013], ["N", 0.168, 0.1617, 0.0136], ["N", 0.3356, 0.4962, 0.0134], ["N", 0.4984, 0.8262, 0.0123], ["N", 0.4994, 0.3287, 0.013], ["N", 0.6688, 0.6629, 0.0153], ["N", 0.8306, 0.992, 0.0143], ["N", 0.6641, 0.1597, 0.0134], ["N", 0.8298, 0.4934, 0.0146], ["N", 0.0006, 0.831, 0.0151], ["N", 0.9996, 0.3257, 0.0138], ["Ga", 0.1661, 0.6661, 0.0573], ["Ga", 0.3347, 0.0007, 0.0561], ["Ga", 0.1674, 0.166, 0.0565], ["Ga", 0.3336, 0.4997, 0.0566], ["Ga", 0.4997, 0.8332, 0.056], ["Ga", 0.5, 0.332, 0.0562], ["Ga", 0.6671, 0.6665, 0.0577], ["Ga", 0.8332, 0.9993, 0.0569], ["Ga", 0.6659, 0.1657, 0.056], ["Ga", 0.8322, 0.4985, 0.057], ["Ga", 0.0002, 0.8334, 0.0573], ["Ga", 0.9999, 0.332, 0.0567], ["N", 0.0, 0.5, 0.071], ["N", 0.1667, 0.8333, 0.071], ["N", 0.0, 0.0, 0.071], ["N", 0.1667, 0.3333, 0.071], ["N", 0.3333, 0.6667, 0.071], ["N", 0.3333, 0.1667, 0.071], ["N", 0.5, 0.5, 0.071], ["N", 0.6667, 0.8333, 0.071], ["N", 0.5, 0.0, 0.071], ["N", 0.6667, 0.3333, 0.071], ["N", 0.8333, 0.6667, 0.071], ["N", 0.8333, 0.1667, 0.071], ["Ga", 0.0, 0.5, 0.1139], ["Ga", 0.1667, 0.8333, 0.1139], ["Ga", 0.0, 0.0, 0.1139], ["Ga", 0.1667, 0.3333, 0.1139], ["Ga", 0.3333, 0.6667, 0.1139], ["Ga", 0.3333, 0.1667, 0.1139], ["Ga", 0.5, 0.5, 0.1139], ["Ga", 0.6667, 0.8333, 0.1139], ["Ga", 0.5, 0.0, 0.1139], ["Ga", 0.6667, 0.3333, 0.1139], ["Ga", 0.8333, 0.6667, 0.1139], ["Ga", 0.8333, 0.1667, 0.1139], ["N", 0.1667, 0.6667, 0.1279], ["N", 0.3333, 1.0, 0.1279], ["N", 0.1667, 0.1667, 0.1279], ["N", 0.3333, 0.5, 0.1279], ["N", 0.5, 0.8333, 0.1279], ["N", 0.5, 0.3333, 0.1279], ["N", 0.6667, 0.6667, 0.1279], ["N", 0.8333, 1.0, 0.1279], ["N", 0.6667, 0.1667, 0.1279], ["N", 0.8333, 0.5, 0.1279], ["N", 0.0, 0.8333, 0.1279], ["N", 1.0, 0.3333, 0.1279], ["Ga", 0.1667, 0.6667, 0.1708], ["Ga", 0.3333, 1.0, 0.1708], ["Ga", 0.1667, 0.1667, 0.1708], ["Ga", 0.3333, 0.5, 0.1708], ["Ga", 0.5, 0.8333, 0.1708], ["Ga", 0.5, 0.3333, 0.1708], ["Ga", 0.6667, 0.6667, 0.1708], ["Ga", 0.8333, 1.0, 0.1708], ["Ga", 0.6667, 0.1667, 0.1708], ["Ga", 0.8333, 0.5, 0.1708], ["Ga", 0.0, 0.8333, 0.1708], ["Ga", 1.0, 0.3333, 0.1708], ["N", 0.0, 0.5, 0.1849], ["N", 0.1667, 0.8333, 0.1849], ["N", 0.0, 0.0, 0.1849], ["N", 0.1667, 0.3333, 0.1849], ["N", 0.3333, 0.6667, 0.1849], ["N", 0.3333, 0.1667, 0.1849], ["N", 0.5, 0.5, 0.1849], ["N", 0.6667, 0.8333, 0.1849], ["N", 0.5, 0.0, 0.1849], ["N", 0.6667, 0.3333, 0.1849], ["N", 0.8333, 0.6667, 0.1849], ["N", 0.8333, 0.1667, 0.1849], ["Ga", 0.0, 0.5, 0.2278], ["Ga", 0.1667, 0.8333, 0.2278], ["Ga", 0.0, 0.0, 0.2278], ["Ga", 0.1667, 0.3333, 0.2278], ["Ga", 0.3333, 0.6667, 0.2278], ["Ga", 0.3333, 0.1667, 0.2278], ["Ga", 0.5, 0.5, 0.2278], ["Ga", 0.6667, 0.8333, 0.2278], ["Ga", 0.5, 0.0, 0.2278], ["Ga", 0.6667, 0.3333, 0.2278], ["Ga", 0.8333, 0.6667, 0.2278], ["Ga", 0.8333, 0.1667, 0.2278], ["N", 0.1667, 0.6667, 0.2418], ["N", 0.3333, 1.0, 0.2418], ["N", 0.1667, 0.1667, 0.2418], ["N", 0.3333, 0.5, 0.2418], ["N", 0.5, 0.8333, 0.2418], ["N", 0.5, 0.3333, 0.2418], ["N", 0.6667, 0.6667, 0.2418], ["N", 0.8333, 1.0, 0.2418], ["N", 0.6667, 0.1667, 0.2418], ["N", 0.8333, 0.5, 0.2418], ["N", 0.0, 0.8333, 0.2418], ["N", 1.0, 0.3333, 0.2418], ["H", 0.3333, 1.0, 0.2642], ["H", 0.1667, 0.1667, 0.2642], ["H", 0.3333, 0.5, 0.2642], ["H", 0.5, 0.8333, 0.2642], ["H", 0.6667, 0.6667, 0.2642], ["H", 0.6667, 0.1667, 0.2642], ["H", 0.8333, 0.5, 0.2642], ["H", 0.0, 0.8333, 0.2642], ["H", 1.0, 0.3333, 0.2642], ["Dy", 0.118, 0.6519, 0.9347], ["Dy", 0.348, 0.2007, 0.8688], ["O", 0.6739, 0.4082, 0.6535], ["O", 0.0043, 0.852, 0.705], ["Dy", 0.5593, 0.5488, 0.8741], ["O", 0.8831, 0.7165, 0.655], ["O", 0.6124, 0.1207, 0.8657], ["O", 0.8754, 0.18, 0.8397], ["Dy", 0.4704, 0.78, 0.9323], ["Dy", 0.1507, 0.5426, 0.6834], ["Dy", 0.8394, 0.2985, 0.8721], ["O", 0.6198, 0.2113, 0.8106], ["Si", 0.6343, 0.0721, 0.7203], ["Dy", 0.2362, 0.8382, 0.8707], ["Dy", 0.4861, 0.5454, 0.7479], ["O", 0.9832, 0.3824, 0.7816], ["O", 0.6193, 0.7054, 0.7133], ["O", 0.0239, 0.8782, 0.7704], ["Dy", 0.5188, 0.7801, 0.6781], ["O", 0.3142, 0.0308, 0.8986], ["O", 0.1241, 0.2101, 0.7201], ["O", 0.5418, 0.5205, 0.9592], ["O", 0.2994, 0.7317, 0.9011], ["O", 0.4789, 0.3786, 0.8392], ["Dy", 0.497, 0.2301, 0.7472], ["O", 0.9938, 0.993, 0.9601], ["O", 0.6681, 0.789, 0.9577], ["O", 0.0424, 0.4593, 0.8992], ["O", 0.9856, 0.5099, 0.6547], ["O", 0.8245, 0.9956, 0.7839], ["O", 0.0676, 0.7702, 0.9019], ["O", 0.8524, 0.9109, 0.8471], ["Dy", 0.3176, 0.8158, 0.7449], ["O", 0.3024, 0.5127, 0.7139], ["O", 0.1824, 0.1355, 0.8317], ["O", 0.7679, 0.0525, 0.7137], ["O", 0.9802, 0.3523, 0.7066], ["O", 0.2252, 0.3036, 0.8855], ["O", 0.9008, 0.1702, 0.8998], ["Dy", 0.6772, 0.8703, 0.7498], ["O", 0.4592, 0.7523, 0.7628], ["Dy", 0.8441, 0.8043, 0.8036], ["Dy", 0.0317, 0.574, 0.8105], ["Dy", 0.1929, 0.9561, 0.8053], ["O", 0.3721, 0.037, 0.838], ["O", 0.8721, 0.6003, 0.7863], ["O", 0.6317, 0.1035, 0.7552], ["Dy", 0.687, 0.4511, 0.8142], ["O", 0.8609, 0.4443, 0.8385], ["O", 0.3329, 0.1634, 0.9558], ["Si", 0.6899, 0.6531, 0.9465], ["Dy", 0.2486, 0.5334, 0.8791], ["O", 0.2402, 0.788, 0.7896], ["O", 0.0089, 0.9974, 0.6575], ["Dy", 0.392, 0.7079, 0.809], ["O", 0.5011, 0.9667, 0.6545], ["O", 0.2142, 0.6339, 0.8406], ["O", 0.7929, 0.5225, 0.7114], ["Dy", 0.3853, 0.0366, 0.6784], ["Si", 0.5363, 0.0834, 0.8334], ["Dy", 0.0172, 0.1247, 0.864], ["Dy", 0.1203, 0.3939, 0.7446], ["O", 0.5386, 0.9442, 0.8213], ["O", 0.4971, 0.3383, 0.9015], ["O", 0.4713, 0.3708, 0.7183], ["O", 0.2935, 0.6457, 0.96], ["O", 0.5294, 0.3959, 0.7775], ["O", 0.8241, 0.1964, 0.6553], ["Dy", 0.3577, 0.3724, 0.9321], ["O", 0.6034, 0.1839, 0.7037], ["O", 0.7396, 0.6303, 0.8432], ["O", 0.83, 0.1374, 0.96], ["O", 0.3413, 0.1847, 0.6576], ["O", 0.6741, 0.7, 0.7743], ["Dy", 0.6634, 0.9171, 0.8573], ["O", 0.3225, 0.6703, 0.6548], ["O", 0.7192, 0.6676, 0.9109], ["O", 0.1451, 0.337, 0.6579], ["Dy", 0.5062, 0.1565, 0.9316], ["O", 0.4216, 0.5686, 0.9082], ["Dy", 0.6846, 0.5931, 0.6805], ["O", 0.9812, 0.477, 0.9616], ["Dy", 0.8325, 0.9846, 0.9297], ["O", 0.6527, 0.3064, 0.9585], ["O", 0.1562, 0.8269, 0.9616], ["O", 0.1271, 0.6427, 0.7278], ["Dy", 0.9563, 0.1593, 0.6837], ["O", 0.1764, 0.3273, 0.9591], ["Dy", 0.3247, 0.3504, 0.6842], ["Dy", 0.14, 0.969, 0.9325], ["O", 0.3174, 0.013, 0.7252], ["O", 0.8252, 0.6642, 0.9616], ["Dy", 0.9965, 0.3166, 0.9387], ["O", 0.3002, 0.4723, 0.7813], ["O", 0.1618, 0.8686, 0.6578], ["O", 0.9921, 0.9751, 0.8989], ["O", 0.4981, 0.6876, 0.8485], ["Dy", 0.9432, 0.6655, 0.7406], ["Dy", 0.9032, 0.7711, 0.8754], ["Dy", 0.803, 0.3625, 0.6817], ["O", 0.6439, 0.8954, 0.9022], ["Dy", 0.8072, 0.1796, 0.7942], ["O", 0.501, 0.915, 0.7134], ["Dy", 0.3315, 0.3137, 0.8024], ["Dy", 0.1356, 0.0335, 0.737], ["O", 0.4939, 0.9752, 0.9558], ["Si", 0.0139, 0.8579, 0.6691], ["O", 0.0581, 0.8022, 0.8382], ["O", 0.2918, 0.139, 0.773], ["O", 0.4836, 0.5189, 0.6571], ["O", 0.6929, 0.818, 0.6544]]}, "definitions": "The barrier for holes is the channel's valence edge less the insulator's, and that for electrons is the insulator's conduction edge less the channel's. By our own rule, the glass's valence edge passes over one filled level for every 20 anions, which in oxides usually puts it 0.2 to 0.7 eV under the highest, and with nitrogen can put it further. Its conduction edge passes over up to as many empty levels that are spread over fewer than ten atoms.", "run_times": ["r²SCAN and HSE06 on the channel's crystal in our DFT code (4 atoms): 11 s on 16 vCPUs (Intel Xeon).", "melt, quench and vibrations of the glass with PET-MAD, 6 runs (102 atoms): 1,871 to 2,344 s each on 4 vCPUs (AMD EPYC, Intel Xeon).", "r²SCAN relaxation of the glass in our DFT code, 6 runs (102 atoms): 235 to 372 s each on 16 vCPUs (AMD EPYC, Intel Xeon).", "levels of the glass in our DFT code, once with HSE06 and twice with dielectric-dependent PBE0, 6 runs (102 atoms): 291 to 630 s each on 16 vCPUs (AMD EPYC, Intel Xeon).", "melt and quench of the insulator on the channel with PET-MAD, 10 runs (279 atoms): 554 to 1,797 s each on 16 vCPUs (AMD EPYC, Intel Xeon).", "r²SCAN relaxation of the stack in our DFT code, 10 runs (369 atoms): 335 to 1,043 s each on 16 vCPUs (Intel Xeon)."]}